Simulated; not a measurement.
{"formula": "Ni4InSb", "space_group": "Cmcm", "property": "electric field gradients and quadrupole couplings", "method": {"name": "r²SCAN", "program": "our DFT code", "known_error": "In our tests on 74 crystals, 83 quadrupole couplings of various elements lay typically 10% from the measured ones, and within 25% four times in five, though small ones can be far off."}, "notes": ["The gradients are for atoms at rest. Vzz is the tensor's principal value of largest size. A coupling is the size of eQVzz/h, for the isotope's tabulated quadrupole moment Q (Stone, IAEA, INDC(NDS)-0833, 2021). A site's number counts its element's sites in the structure's order.", "Spin–orbit coupling is left out, which can move the gradients at and beside In and Sb. In our tests it moved some heavy elements' by next to nothing, and Bi's in Bi₂Se₃ by over half."], "caution": "Some of these results are doubtful; see the notes after them.", "values": {"sites": {"Ni1": {"Vzz_1e21_V_per_m2": -4.48, "asymmetry": 0.13, "isotope": "61Ni", "quadrupole_coupling_size_MHz": 17.6, "highest_NQR_line_MHz": 8.8}, "Ni2": {"Vzz_1e21_V_per_m2": -4.88, "asymmetry": 0.02, "isotope": "61Ni", "quadrupole_coupling_size_MHz": 19.1, "highest_NQR_line_MHz": 9.55}, "Ni3": {"Vzz_1e21_V_per_m2": -3.0, "asymmetry": 0.02, "isotope": "61Ni", "quadrupole_coupling_size_MHz": 11.7, "highest_NQR_line_MHz": 5.87}, "In": {"Vzz_1e21_V_per_m2": -13.7, "asymmetry": 0.24, "isotope": "115In", "quadrupole_coupling_size_MHz": 256, "highest_NQR_line_MHz": 42.4}, "Sb": {"Vzz_1e21_V_per_m2": 6.28, "asymmetry": 0.59, "Vzz_axis": "along b (towards a neighbouring Ni)", "isotope": "121Sb", "quadrupole_coupling_size_MHz": 82.5, "highest_NQR_line_MHz": 23.3}}}, "structure": {"cell": {"a": 3.739, "b": 17.557, "c": 5.131}, "sites": [["Ni", "4a", 0, 0, 0], ["Ni", "4c", 0, 0.4298, 0.25], ["Ni", "8f", 0, 0.1418, 0.5144], ["In", "4c", 0, 0.2706, 0.25], ["Sb", "4c", 0, 0.5806, 0.25]], "relaxed_in": "r²SCAN", "starting_structure": "a calculated one from the Alexandria database"}, "ground_state": {"method": "r²SCAN", "program": "our DFT code", "energy_above_hull_meV_per_atom": 27, "magnetic_order": "none"}, "notes_on_the_results": {"notes": ["By Löwdin's projections, Sb's p orbital along the axis of Vzz holds 1.14 electrons, and the two across it 1.20 each on average. These counts move charge from anions to cations, so they compare only between sites with like neighbours, and to about 0.03 electron. In our tests an imbalance of under 0.2 electron followed the gradient poorly.", "The gradient at Ni1, Ni2 and Ni3 is less sure than the known error says. In our repeats of gradients over 0.3 × 10²¹ V/m² that passed our other checks, our DFT code's and VASP's sizes differed by over a quarter at 17 of 48 sites of Ni and 12 of 44 of Ir, against 4% of all others.", "At Ni1, Ni2, Ni3 and In, a coarser mesh of k-points may change the gradient by up to a quarter, or by 0.04 × 10²¹ V/m² where it is small."]}, "run_times": {"this_property": ["Our DFT code, r²SCAN single point with electric field gradients, 2 runs (12 atoms): 16 s (560 k-points) and 25 s (1,188 k-points) on 16 vCPUs (AMD EPYC).", "Our DFT code, r²SCAN single point (12 atoms, 560 k-points): 23 s on 16 vCPUs (AMD EPYC).", "Together these used 17 vCPU-minutes."]}}